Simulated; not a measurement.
{"formula": "C16H21BrO", "space_group": "P2_1", "property": "refractive index and optical absorption", "method": {"name": "r²SCAN+rVV10 by independent particles, moved to HSE06's gap, without excitons, local fields, phonons or spin–orbit coupling", "program": "dft", "known_error": "In our tests on three crystals of molecules or rare-gas atoms the refractive index was 6 to 9% too high, partly because their relaxed cells are denser than the measured ones."}, "notes": ["Local fields, which are strong in a molecule or a molecular ion, would lower the index most along its bonds, and can halve the birefringence, though they hardly changed a carbonate's.", "The onsets rest on HSE06's gap, which is too narrow in such crystals, and leave out excitons, which lower a real edge and so take back much of that error, or reverse it. In our two tests, that gap lay 0.3 and 0.4 eV above the measured edge of absorption.", "Coordinates of k are in the reciprocal axes of the conventional cell.", "The remaining notes are on the crystal's structure and ground state.", "In a crystal of molecules, the gap in r²SCAN+rVV10 was typically 35 to 45% narrower than by G₀W₀ in our tests."], "structure": {"cell": {"a": 9.983, "b": 7.003, "c": 10.04, "beta": 93.98}, "sites": [["C", "2a", 0.0127, -0.0079, 0.0014], ["C", "2a", 0.0478, 0.9896, 0.1376], ["C", "2a", 0.0471, 0.4894, 0.7673], ["C", "2a", 0.1135, 0.9931, 0.8982], ["C", "2a", 0.1244, 0.4959, 0.0364], ["C", "2a", 0.1742, 0.6379, 0.4803], ["C", "2a", 0.1839, 0.4962, 0.8046], ["C", "2a", 0.1905, 0.2706, 0.5182], ["C", "2a", 0.2209, 0.5, 0.9429], ["C", "2a", 0.2346, 0.4702, 0.5571], ["C", "2a", 0.29, 0.4975, 0.7027], ["C", "2a", 0.3291, 0.3371, 0.4911], ["C", "2a", 0.3691, 0.686, 0.7124], ["C", "2a", 0.389, 0.3273, 0.7265], ["C", "2a", 0.3957, 0.4933, 0.1171], ["C", "2a", 0.4429, 0.2829, 0.5908], ["H", "2a", 0.0138, 0.4816, 0.6626], ["H", "2a", 0.0639, 0.984, 0.7981], ["H", "2a", 0.0939, 0.7064, 0.5315], ["H", "2a", 0.1314, 0.5926, 0.3821], ["H", "2a", 0.1198, 0.2578, 0.4318], ["H", "2a", 0.1547, 0.4973, 0.142], ["H", "2a", 0.1726, 0.1245, 0.9052], ["H", "2a", 0.1831, 0.8735, 0.9123], ["H", "2a", 0.1782, 0.1641, 0.595], ["H", "2a", 0.2492, 0.7471, 0.4637], ["H", "2a", 0.3037, 0.809, 0.6913], ["H", "2a", 0.3349, 0.204, 0.7625], ["H", "2a", 0.3494, 0.3608, 0.3877], ["H", "2a", 0.3628, 0.3577, 0.1578], ["H", "2a", 0.357, 0.6123, 0.1736], ["H", "2a", 0.4176, 0.7021, 0.812], ["H", "2a", 0.4461, 0.6864, 0.6402], ["H", "2a", 0.4743, 0.1335, 0.5836], ["H", "2a", 0.4679, 0.3611, 0.8031], ["H", "2a", 0.4689, 0.8709, 0.4254], ["H", "2a", 0.5047, 0.4992, 0.1224], ["O", "2a", 0.3544, 0.5073, 0.9791], ["Br", "2a", 0.2338, 0.988, 0.1982]], "relaxed_in": "r²SCAN+rVV10", "starting_structure": "a measured one from the Crystallography Open Database"}, "values": {"refractive_index_at_long_wavelengths": 1.7, "electronic_permittivity": 2.88, "refractive_index_at_589_nm": 1.73, "refractive_index_at_589_nm_by_polarisation": {"along b": 1.59, "along c": 1.74, "perpendicular to the bc plane": 1.84}, "birefringence_at_long_wavelengths": 0.217, "birefringence_at_589_nm": 0.245, "abbe_number": 31, "onset_of_direct_absorption_at_1_per_μm_eV": 4.85, "onset_above_band_gap_eV": 0.25, "onset_of_direct_absorption_at_10_per_μm_eV": 4.89, "direct_absorption_at_589_nm_per_μm": 0, "efficiency_of_an_ideal_solar_cell_0.5_μm_thick_by_direct_absorption_percent": 0.0}, "ground_state": {"method": "r²SCAN+rVV10", "program": "dft", "energy_above_hull_meV_per_atom": 150, "magnetic_order": "none"}, "notes_on_the_results": {"notes": ["Every transition is moved up by 0.80 eV, which makes the least direct gap 4.62 eV, as in HSE06. The band gap in HSE06 is 4.59 eV, and without phonons nothing is absorbed between the two.", "The transition across r²SCAN+rVV10's least direct gap, at the zone-boundary point k = (0.5, 0, −0.5), is forbidden or nearly so: its Kane energy 2|p|²/m is under 0.01 eV. The first transition at that point whose mean Kane energy is 1 eV or more lies 0.44 eV higher.", "Some polarisation reaches 1 per μm at 4.84 eV, and at 5.03 eV all of them do, a spread of 0.19 eV. The first polarisation lies at 21° from c and the last along b, 90° apart.", "Up to 12 eV, the mean ε₂, smoothed by 0.1 eV, has peaks of 2.5 at 5.1 eV, 2.3 at 6.0 eV, 2.2 at 9.0 eV and 2.2 at 9.5 eV."]}, "run_times": {"this_property": ["HSE06 single point with band energies (78 atoms, 12 k-points, bands at 6 k-points): 49 s on 32 vCPUs (Intel Xeon).", "r²SCAN+rVV10 single point with independent-particle optics (78 atoms, 24 k-points, 12-point k-mesh for the optics, 275 bands, k·p interpolation between the k-points): 63 s on 16 vCPUs (Intel Xeon).", "r²SCAN+rVV10 single point with independent-particle optics (78 atoms, 24 k-points, 1 k-point for the optics, 114 empty bands): 64 s on 16 vCPUs (Intel Xeon).", "Together these used 60 vCPU-minutes."]}}